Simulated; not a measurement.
{"formula": "C28H20Br2HgN8O2", "space_group": "P-1", "property": "point defect", "of": {"defect": "N vacancy", "site": ["N", "2i", 0.1011, 0.717, 0.3494]}, "method": {"name": "r²SCAN+rVV10 supercell at one k-point, searched from several starting structures in PBEsol, corrected for its size, and set against HSE06's band edges", "program": "VASP 6.6.1, with our DFT code for the band edges and the permittivity, and pydefect 0.10.1 for the correction", "known_error": "Seven anion vacancies' levels were 0.6 eV from measured ones on average; formation energies were 0.5 eV off for Schottky and Frenkel pairs, nearly all in halides, and a like calculation of neutral oxygen vacancies was 0.8 eV off."}, "notes": ["Only the nearest neighbours are listed, so longer bonds may be left out.", "The remaining notes are on the crystal's structure and ground state.", "The gap in r²SCAN+rVV10 is typically 20 to 30% too narrow, by our tests."], "caution": "Some of these results are doubtful; see the notes after them.", "structure": {"cell": {"a": 3.8, "b": 12.009, "c": 14.173, "alpha": 99.27, "beta": 90.89, "gamma": 90.61}, "sites": [["Hg", "1a", 0, 0, 0], ["C", "2i", -0.0024, 0.8959, 0.6616], ["C", "2i", 0.0158, 0.5637, 0.8015], ["C", "2i", 0.0369, 0.4776, 0.7216], ["C", "2i", 0.0421, 0.3037, 0.5709], ["C", "2i", 0.0741, 0.0953, 0.2415], ["C", "2i", 0.1016, 0.6321, 0.2733], ["C", "2i", 0.1281, 0.2075, 0.4042], ["C", "2i", 0.1332, 0.458, 0.1156], ["C", "2i", 0.1922, 0.4943, 0.6354], ["C", "2i", 0.1998, 0.4078, 0.5597], ["C", "2i", 0.1856, 0.0793, 0.7841], ["C", "2i", 0.2459, 0.6524, 0.1865], ["C", "2i", 0.2612, 0.5671, 0.1095], ["C", "2i", 0.2711, 0.0676, 0.6877], ["O", "2i", 0.3143, 0.2773, 0.3738], ["N", "2i", 0.0174, 0.2131, 0.4955], ["N", "2i", 0.0203, 0.9971, 0.8191], ["N", "2i", 0.1011, 0.717, 0.3494], ["N", "2i", 0.177, 0.9758, 0.6264], ["H", "2i", 0.1246, 0.8547, 0.4912], ["H", "2i", 0.1226, 0.6467, 0.7965], ["H", "2i", 0.1495, 0.3911, 0.0546], ["H", "2i", 0.2079, 0.1627, 0.2131], ["H", "2i", 0.2536, 0.1546, 0.8344], ["H", "2i", 0.3055, 0.5762, 0.63], ["H", "2i", 0.3144, 0.4175, 0.4924], ["H", "2i", 0.3432, 0.7363, 0.1818], ["H", "2i", 0.3736, 0.5843, 0.0435], ["H", "2i", 0.4214, 0.1331, 0.661], ["Br", "2i", 0.5657, 0.1709, 0.0259]], "relaxed_in": "r²SCAN+rVV10", "starting_structure": "a measured one from the Crystallography Open Database"}, "values": {"stable_charges": null, "transition_levels": null, "formation_energy_with_fermi_level_at_valence_band_top_eV": null, "formation_energy_with_fermi_level_in_mid_gap_eV": null}, "ground_state": {"method": "r²SCAN+rVV10", "program": "our DFT code", "energy_above_hull_meV_per_atom": 231, "magnetic_order": "none"}, "notes_on_the_results": {"notes": ["Charges from +3 to −1 were calculated, in a supercell of 183 atoms whose images lie 11.4 Å apart. There, at one mean-value k-point, away from Γ, VASP relaxed 17 defect structures with PBEsol, and then, with r²SCAN+rVV10, the best at each charge that the defect held. A relaxation stops, often at its first step in the second functional, once it is predicted to gain under 4 meV more in the first or 8 meV in the second, and that gain is counted. One that runs out of steps may have up to 50 meV left. The size correction (after Kumagai and Oba) uses a static permittivity of 3.6 to 5.6 by axis. Of two sites it is on the one that is lowest at a charge of +1, by 0.21 eV in PBEsol. Its other charges were started only there, and on another site its levels may differ. Of the four sites that N has, only three were calculated.", "The band edges are HSE06's, by our DFT code, 2.5 eV apart. Aligned by the mean electrostatic potential, HSE06's valence-band top lies 0.26 eV below r²SCAN+rVV10's, and its conduction-band bottom 0.41 eV above r²SCAN+rVV10's, whose gap is 1.83 eV with the supercell's settings. These values leave out spin–orbit coupling, which hardly changes the ground state's gap. Unless it is said below, a deep level stays put while those edges move, so its depth changes by that edge's shift.", "The defect's levels aren't settled, since at a charge of +3 and −1 a run didn't finish or didn't settle.", "The study goes on without counting those runs of the defect, so none of the numbers below is settled. That leaves no calculated state at a charge of +3, though one there may be stable. It may lie far lower, so any formation energy below may be far too high, and any charge beyond those that were calculated is a guess. The perfect crystal itself may gain by the distortion that one of the defect's states sets off. As the Fermi level rises through the gap, the defect's charge goes from +1 to 0. (+1/0) lies 0.47 eV above the valence-band top and 2.02 eV below the conduction-band bottom.", "At a charge of +1, one H atom nearby moves 1.7 Å towards the site, and then has 1 C at 1.09 Å, while 2 other H atoms move 1.5 to 1.7 Å, and two C have formed a bond of 1.48 Å. At a charge of 0, with one unpaired electron and 59% of the atoms' spin on three C, one H atom nearby moves 1.9 Å towards the site, and then has 1 C at 1.09 Å, while 2 other H atoms move 1.7 to 1.8 Å, and two C have formed a bond of 1.46 Å.", "Formation energy, not settled: 1.52 eV with the Fermi level in mid-gap (1.05 eV at the valence-band top and 1.52 eV at the conduction-band bottom), with a chemical potential, counted from the element at 0 K, of −0.13 eV for N, in equilibrium with elemental C, solid NH₃ from the Materials Project and solid C₃H₆N₆. By these energies the crystal can't form from Br₂, H₂, N₂ and O₂ at 1000 K and 1 bar (−1.08 eV for Br, −0.71 eV for H, −1.03 eV for N and −1.10 eV for O), so, of the growths that its competing phases allow, the one that needs the least of those gases is taken, whether or not it is the best. These energies put the crystal 231 meV per atom above its competing phases of other formulas, so it is taken as level with them, which narrows the chemical potentials' range or fixes them.", "At a charge of +1 the defect can capture an electron from the conduction-band bottom, which frees 2.02 eV. Its luminescence isn't settled, since its levels aren't, so these numbers are only for information. The atoms then move, by 3.4 amu^½ Å in mass-weighted distance, and give 0.31 eV to phonons, so the emission peaks at 1.71 eV. Of that relaxation, 0.12 eV is the correction for the cell's size, mostly for the ions' polarisation beyond it. The motion and its forces are only those within the cell. By the forces that set off that motion, the phonons' mean energy is 120 meV, and so the Huang–Rhys factor is 2.6. That makes the band 0.45 eV wide at half its height in the cold, and 0.46 eV at 300 K. The two states' parabolas cross 2.4 eV up, which is the classical barrier to capture without light. Any error in HSE06's gap passes into these energies.", "At a charge of +3 and −1 at least one starting structure didn't settle, or rearranged the whole cell, and is left out. It didn't settle on every site, so a lower one may have been missed.", "The remaining notes are on the crystal's structure and ground state.", "The crystal's relaxation moved far from the starting structure.", "Its volume ends 7% smaller than in the measured structure from which it began. The calculation leaves out thermal and zero-point expansion."]}, "run_times": {"this_property": ["Our DFT code, r²SCAN single point, 2 runs (61 atoms): 10 s (16 k-points) and 21 s (72 k-points) on 16 vCPUs.", "Our DFT code, r²SCAN single point with band energies, 3 runs (61 atoms): from 17 s (16 k-points, bands at 30 k-points) to 30 s (16 k-points, bands at 71 k-points) on 16 vCPUs, summing to 73 s.", "Our DFT code, HSE06 single point with band energies (61 atoms, 20 k-points, bands at 2 k-points): 9.7 min on 32 vCPUs (Intel Xeon).", "Our DFT code, r²SCAN DFPT Γ-point phonons, permittivity and Born charges with their ground state (61 atoms, 24 k-points, further k-points of its own for the field's response): 3.3 min on 16 vCPUs (AMD EPYC).", "Our DFT code, r²SCAN DFPT Γ-point phonons with their ground state (61 atoms, 108 k-points): 51 min on 16 vCPUs (Intel Xeon).", "pydefect, finite-size charge corrections, 11 runs: 2 to 5 s each on 4 vCPUs, summing to 37 s.", "Its runs, timed or not, include those on the perfect crystal, and any on an element, but not those behind its hull of competing phases."]}}